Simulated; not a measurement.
{"material": "amorphous Si₆₄P₁₈Ti₁₈ oxide", "family": "silicate glasses and oxynitrides", "design": {"base": "Si", "second": "P", "second_percent": 18, "third": "Ti", "third_percent": 18, "fourth": null, "fourth_percent": 0, "nitrogen": 0}, "nominal_atomic_percent": {"O": 67.64, "P": 5.83, "Si": 20.71, "Ti": 5.83}, "method": "The learned potential PET-MAD-S 1.6 cooled 6 melts of about 102 atoms (starting temperature 4000 to 4400 K) at 88 to 96 K/ps, with its pressure corrected to DFT's, to 45% of their starting temperature, and then to 300 K in a few ps. r²SCAN+rVV10 then relaxed each glass's atoms and volume at 0 K. Springs kept the hot anions from pairing. So fast a quench leaves more disorder than a real glass has, and the composition may really crystallise or unmix. VASP then calculated the cells in r²SCAN+rVV10 at one k-point, without spin. A cell counts as relaxed if no force is over 0.15 eV/Å. A learned potential proposes how the ions follow a strain or a field, and directions in which it slides are pinned. That can leave one cell's modulus a fifth too high. The moduli are Voigt's averages, an upper bound. Neighbours are counted within 1.32 times the cation's usual distance to its three nearest anions, and their means are over the cations. The mean bond length averages each kind of bond's median. The formation energy is from the elements' crystals and molecules, whose runs had their own cutoff and k-meshes, with no correction. The electrons' responses are plain r²SCAN's. The spectrum is of independent electrons on a finer mesh, with the empty bands raised by HSE06's shift. Tauc's line is fitted where α is 30,000 to 200,000 per cm, and no gap is given where it ends well below the cells' lowest transitions. The index is at 633 nm, from ε∞ in a finite field, with that spectrum's dispersion.", "check_against_measurements": {"summary": "Against measurements on dense films and bulk glasses of oxides and oxynitrides, this method's mean error, and its root-mean-square error in a change, were: density 1% low and 5% (45 cases); Young's modulus 18% low and 21% (29 cases); index 1% high and 3% (34 cases); dielectric constant κ 3% low and 37% (76 cases); Tauc gap 13% low and 23% (31 cases, and 1 with no value). Over amorphous materials of all sorts, they were 1% high and 2% for 50 bond lengths, and 1% high and 13% for 53 coordination numbers. No formation energy or thermal conductivity was compared.", "properties": {"density": {"bar": "met", "least_change_taken_as_resolved": "12%"}, "Young's modulus": {"bar": "missed, with an error in a change of 21% (23% among films), against a bar of 11% and 64% for predicting no change", "least_change_taken_as_resolved": "26%"}, "refractive index": {"bar": "missed, with an error in a change of 4.1% among films, against a bar of 3.5% and 19% for predicting no change", "least_change_taken_as_resolved": "7%"}, "dielectric constant κ": {"bar": "missed, with an error in a change of 37% (45% among films), against a bar of 15% and 90% for predicting no change", "least_change_taken_as_resolved": "57%"}, "Tauc gap": {"bar": "missed, with an error in a change of 23%, against a bar of 9% and 39% for predicting no change", "least_change_taken_as_resolved": "26%"}, "mean bond length": {"bar": "missed, with an error in a change of 2.7% among films, against a bar of 2% and 22% for predicting no change", "least_change_taken_as_resolved": "4%"}, "mean coordination number": {"bar": "missed, with an error in a change of 13% (15% among films), against a bar of 10% and 69% for predicting no change", "least_change_taken_as_resolved": "17%"}}}, "density_g_per_cm3": {"mean": 2.462, "standard_error": 0.049, "cells": 6}, "youngs_modulus_gpa": {"mean": 62.812, "standard_error": 3.549, "cells": 6}, "refractive_index": {"mean": 1.605, "standard_error": 0.014, "cells": 4}, "static_dielectric_constant": {"mean": 5.457, "standard_error": 0.28, "cells": 4}, "tauc_gap_ev": {"mean": 4.791, "standard_error": 0.176, "cells": 4}, "mean_coordination": {"mean": 4.152, "standard_error": 0.018, "cells": 6}, "mean_bond_length_angstrom": {"mean": 1.654, "standard_error": 0.004, "cells": 6}, "formation_energy_ev_per_atom": {"mean": -2.889, "standard_error": 0.005, "cells": 6}, "reuss_lower_bound_on_youngs_modulus_gpa": 55.901, "neighbours": {"O": {"P": {"number": 0.35, "median_distance_angstrom": 1.545}, "Si": {"number": 1.231, "median_distance_angstrom": 1.62}, "Ti": {"number": 0.405, "median_distance_angstrom": 1.853}}, "P": {"O": {"number": 4.0, "median_distance_angstrom": 1.545}}, "Si": {"O": {"number": 4.024, "median_distance_angstrom": 1.62}}, "Ti": {"O": {"number": 4.771, "median_distance_angstrom": 1.853}}}, "spectrum": {"note": "Near and below the gap it includes the defect states that so fast a quench leaves.", "photon_energy_ev": [3.8, 4.3, 4.8, 5.3, 5.8, 6.3, 6.8, 7.3, 7.8], "epsilon_2": [0.0, 0.001, 0.044, 0.196, 0.778, 1.144, 1.273, 1.103, 1.096]}, "notes_on_the_results": {"remarks": ["HSE06's highest filled and lowest empty levels at Γ, which may be a defect's, lie 4.79, 4.22, 4.45, 4.54 eV apart in the cells. It puts the six levels on each side of the gap 1.32 eV further apart, on average, than r²SCAN does.", "Tauc's line is fitted to the cells' mean r²SCAN spectrum of independent electrons, raised by that much, where α is 30,000 to 200,000 cm⁻¹. α first reaches 10,000 cm⁻¹ at 4.90 eV and 100,000 cm⁻¹ at 5.75 eV.", "The cells' own indices are 1.602, 1.606, 1.571, 1.639, and those cells' mean density is 2.505 g/cm³."]}, "run_times": ["melt and quench on the learned potential PET-MAD-S 1.6 (with VASP's single points, to correct its pressure), 6 runs (99 to 102 atoms): 9,330 to 10,462 s each on 4 vCPUs (AMD EPYC).", "r²SCAN+rVV10 relaxation in VASP, 6 runs (99 to 102 atoms): 306 to 1,167 s each on 16 vCPUs (AMD EPYC, Intel Xeon).", "r²SCAN response to a field in VASP, 4 runs (102 atoms): 1,128 to 3,416 s each on 16 vCPUs (AMD EPYC, Intel Xeon).", "r²SCAN response to a field in VASP (again, by damped steps, as the Born charges had missed their sum rule), 3 runs (102 atoms): 1,083 to 2,686 s each on 16 vCPUs (AMD EPYC, Intel Xeon).", "r²SCAN+rVV10 force constants in VASP, 4 runs (102 atoms): 503 to 1,315 s each on 16 vCPUs (AMD EPYC, Intel Xeon).", "r²SCAN+rVV10 elastic constants in VASP, 6 runs (99 to 102 atoms): 741 to 1,839 s each on 16 vCPUs (AMD EPYC, Intel Xeon).", "HSE06 levels in VASP, 4 runs (102 atoms): 218 to 274 s each on 16 vCPUs (AMD EPYC, Intel Xeon).", "r²SCAN optical spectrum in VASP, 4 runs (102 atoms): 415 to 1,952 s each on 16 vCPUs (AMD EPYC, Intel Xeon)."]}